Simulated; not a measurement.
{"material": "A free film of monoclinic (P2₁/c) ZrO2 with (001) faces, 6 layers of cations thick, at +1.5% biaxial strain, bare", "series": ["A free film of monoclinic (P2₁/c) ZrO2 with (001) faces, 6 layers of cations thick, bare. What changes is the strain.", "A free film of a compound in the phase monoclinic (P2₁/c) with (001) faces, 6 layers of cations thick, at +1.5% biaxial strain, bare. What changes is the compound.", "A free film of ZrO2 with faces that come from the fluorite cube's {100}, 6 layers of cations thick, at +1.5% biaxial strain, bare. What changes is the phase and its face."], "method": "Plane-wave PAW DFT in VASP 6.6.1, with static nuclei and a 600 eV cutoff, on a neutral periodic film of Zr12O24 with 14 Å of vacuum and a dipole correction. It was cut from the crystal's r²SCAN+rVV10 structure (indexed on a cell of 5.130, 5.234 and 5.291 Å at 90.0°, 99.1° and 90.0°), with a face of 5.207 × 5.312 Å at 90.0°. Energies are on a 2×2 k-mesh that is shifted off Γ. Levels are on a 2×2 one with Γ, which can miss a band's edge, and so are HSE06's energies, as differences from r²SCAN+rVV10's. One-shot HSE06 is HSE06's energy and levels on r²SCAN+rVV10's orbitals, without self-consistency. There is no vibrational energy, substrate or electrode. The learned potential PET-MAD, with an electrostatic term of ours, relaxed 182 arrangements of a face on 1 cut between the layers of cations, with the inside held, and then 10 whole films. It also relaxed 6 starts made from the forms that like films take at another thickness or strain, in a smaller cell or in a like compound. With steps from PET-MAD, r²SCAN+rVV10 relaxed 1 structure. No larger cell was searched, and no other phase unless this film or a like one fell into it. Every atom was free, with no symmetry. The other functionals' values are single points on that structure and on its crystal's. By our own marks, a film keeps its phase if at most a twentieth of its middle layers' bonds break, as few are new, and as vectors they lie within 0.42 Å of the crystal's on average. A bond that moves by over 1.2 Å counts as broken.", "known_errors": ["r²SCAN+rVV10's bare surface energies, as means over Wulff shapes, against 17 measured on oxides, nearly all by calorimetry on powders: 28% off on average (our mark is 25%), and 7 are too large in size; the changes between them are 79% off (mark 50%), and 37 of 49 go the right way. This missed our marks. The measurements disagree too: monoclinic ZrO2 has 3.45 J/m² by its heat of solution (Radha et al., 2009), and 1.93 by that of adsorbing water (Drazin and Castro, 2015).", "r²SCAN+rVV10's shifts of the outer atoms, against 18 from diffraction on TiO2, Al2O3, MgO and ZnO: 64% off on average (our mark is 40%), and 12 are too large in size; 16 of 18 have the right sign. This missed our marks.", "The crystals' ionisation energies in HSE06, one-shot or self-consistent, against 9 from photoemission on oxides and GaN: 7% off on average (our mark is 10%), and 3 are too large in size; the changes between them are 71% off (mark 50%), and 24 of 27 go the right way. This missed our marks.", "A search with twice the effort, from another seed, found a lower form, by over 0.02 J/m², in 0 of 40 bare films that keep their phase. The largest gain was 0.00 J/m², or 0% of their mean surface energy.", "The records give the forms so found, but a film with no such start may have missed as much.", "In PBEsol, Quantum ESPRESSO's energies for each area differ from VASP's by 1.1% on average, in 82 of our bare films.", "On average over the 319 of our bare ZrO2 films that had both, one-shot HSE06 differs from self-consistent HSE06 by 0.2% in the energy for each area, +0.05 eV (+0.6%) in the ionisation energy and +0.12 eV (+2.4%) in the gap."], "thickness_at_the_crystal's_density_nm": 1.55, "r²SCAN+rVV10_phase": "Of the 42 bonds that its middle has as cut, it has broken 0, and it has made 0 new. As vectors they lie 0.13 Å from the crystal's. The coordination there is 6.5. So it keeps its phase.", "energies": {"about": "The film's energy over that of its crystal under the same strain, for the area of its two faces, so it's their mean.", "surface_energy_J_per_m2": {"r²SCAN+rVV10": 1.861, "r²SCAN": 1.618, "PBEsol": 1.57, "LDA": 1.848, "one-shot HSE06": 1.503, "HSE06": 1.503, "spread_as_percent_of_the_main_value": 19}, "the_compound's_usual_phase": "monoclinic (P2₁/c)", "the_film's_energy_over_that_phase's_crystal_meV_per_cation": {"r²SCAN+rVV10": 555.3, "r²SCAN": 481.0, "PBEsol": 476.5, "LDA": 573.7, "one-shot HSE06": 458.1, "HSE06": 457.7}, "its_own_crystal's_part_of_that_meV_per_cation": {"r²SCAN+rVV10": 20.0, "r²SCAN": 15.5, "PBEsol": 24.7, "LDA": 42.1, "one-shot HSE06": 25.7, "HSE06": 25.3}}, "r²SCAN+rVV10_stress": {"about": "The film's stress beyond its crystal's, as the mean of its two faces. It's positive where a face would shrink, and x is along the cell's first axis.", "surface_stress_N_per_m": {"xx": 2.12, "yy": 2.58, "xy": 5.19}, "the_crystal's_own_GPa": {"xx": 5.53, "yy": 6.51, "xy": 0.0}}, "levels_eV": {"the_top's_vacuum_over_the_bottom's": {"r²SCAN+rVV10": 0.0, "r²SCAN": 0.0, "PBEsol": 0.0, "LDA": 0.0, "HSE06": 0.0}, "about_the_edges": "Against the vacuum beside each face. The film's own edges are its last filled and first empty levels, wherever in the film they lie. The crystal's edges are those of the bulk, placed by the mean potential at the middle layers' cations, so they leave out surface states and confinement.", "the_film's_own_edges": {"r²SCAN+rVV10": {"top": {"ionisation_energy": 7.2, "electron_affinity": 3.28}, "bottom": {"ionisation_energy": 7.2, "electron_affinity": 3.28}, "gap": 3.92}, "one-shot HSE06": {"top": {"ionisation_energy": 7.96, "electron_affinity": 2.83}, "bottom": {"ionisation_energy": 7.96, "electron_affinity": 2.83}, "gap": 5.13}, "HSE06": {"top": {"ionisation_energy": 7.9, "electron_affinity": 2.89}, "bottom": {"ionisation_energy": 7.9, "electron_affinity": 2.89}, "gap": 5.01}}, "the_crystal's_edges": {"r²SCAN+rVV10": {"top": {"ionisation_energy": 7.51, "electron_affinity": 3.4}, "bottom": {"ionisation_energy": 7.51, "electron_affinity": 3.41}, "gap": 4.1}, "one-shot HSE06": {"top": {"ionisation_energy": 8.24, "electron_affinity": 2.96}, "bottom": {"ionisation_energy": 8.24, "electron_affinity": 2.96}, "gap": 5.28}, "HSE06": {"top": {"ionisation_energy": 8.2, "electron_affinity": 3.02}, "bottom": {"ionisation_energy": 8.2, "electron_affinity": 3.02}, "gap": 5.18}}}, "r²SCAN+rVV10_structure": {"about": "Coordinations are Hoppe's effective ones, with their weighted bond lengths. An anion's charge is Bader's, with its hydrogens'. A face's anions are those down to 1.2 Å under its outer layer of cations.", "space_group_within_0.05_A": "P-1", "its_cut_leaves_two_like_faces": true, "the_crystal": {"coordination": 6.8, "bond_A": 2.157, "bader_charge_e": 2.68, "anions": ["4 O on 3 cations at 2.11 Å, -1.31 e", "4 O on 4 cations at 2.22 Å, -1.36 e"]}, "layers_of_cations_from_the_top": {"coordination": [4.8, 6.2, 6.5, 6.5, 6.2, 4.8], "bond_A": [2.072, 2.138, 2.148, 2.149, 2.138, 2.072], "bader_charge_e": [2.6, 2.67, 2.67, 2.67, 2.67, 2.6]}, "spacings_between_them_A": [2.631, 2.616, 2.61, 2.616, 2.631], "their_changes_from_the_crystal's_percent": [2.1, 1.5, 1.3, 1.5, 2.1], "each_face's_anions_and_any_foreign_ones_inside": {"top": ["2 O on 2 cations at 2.05 Å, -1.28 e", "1 O on 3 cations at 2.07 Å, -1.29 e", "1 O on 4 cations at 2.28 Å, -1.38 e"], "bottom": ["2 O on 2 cations at 2.05 Å, -1.28 e", "1 O on 3 cations at 2.07 Å, -1.29 e", "1 O on 4 cations at 2.28 Å, -1.38 e"]}, "cell_A": [[5.207, 0.0, 0.0], [0.0, 5.312, 0.0], [0.0, 0.0, 29.1]], "fractional_positions": {"O": "0.3429 0.7023 0.7597; 0.8902 0.1887 0.7478; 0.8270 0.6924 0.7046; 0.4246 0.2429 0.6908; 0.3720 0.7644 0.6713; 0.9815 0.3233 0.6540; 0.8950 0.8225 0.6158; 0.5209 0.2538 0.5966; 0.4445 0.7399 0.5835; 0.0715 0.1741 0.5632; 0.9781 0.6735 0.5267; 0.6081 0.2436 0.5058; 0.5279 0.7570 0.4942; 0.1578 0.3271 0.4733; 0.0644 0.8265 0.4368; 0.6913 0.2608 0.4165; 0.6149 0.7470 0.4034; 0.2407 0.1784 0.3842; 0.1544 0.6776 0.3460; 0.7638 0.2365 0.3287; 0.7111 0.7581 0.3092; 0.3087 0.3086 0.2954; 0.2454 0.8121 0.2522; 0.7928 0.2985 0.2403", "Zr": "0.5812 0.9416 0.7289; 0.1169 0.4538 0.7214; 0.6589 0.5457 0.6406; 0.2153 0.0467 0.6289; 0.7437 0.9542 0.5515; 0.3052 0.4549 0.5382; 0.8307 0.5456 0.4618; 0.3922 0.0463 0.4485; 0.9206 0.9541 0.3711; 0.4768 0.4550 0.3594; 0.0185 0.5469 0.2786; 0.5543 0.0592 0.2711"}}, "run_times": ["a crystal's r²SCAN+rVV10 relaxation in VASP, with steps from PET-MAD, 11 runs (12 to 24 atoms): 273 to 1,537 s each on 16 vCPUs (AMD EPYC, Intel Xeon).", "a search of the faces with the learned potential PET-MAD, 2 runs (36 atoms): 101 to 192 s each on 16 vCPUs (AMD EPYC).", "a film's r²SCAN+rVV10 relaxation in VASP, with steps from PET-MAD (36 atoms): 586 s on 16 vCPUs (AMD EPYC).", "relaxations with the learned potential PET-MAD (36 atoms): 47 s on 8 vCPUs (AMD EPYC).", "a film's single points in VASP, in r²SCAN+rVV10, r²SCAN, PBEsol and the LDA, with Bader's charges by critic2 (36 atoms): 640 s on 16 vCPUs (AMD EPYC).", "a film's one-shot HSE06 single point in VASP, after one in r²SCAN+rVV10 (36 atoms): 276 s on 16 vCPUs (AMD EPYC).", "a film's HSE06 single point in VASP, after one in r²SCAN+rVV10 (36 atoms): 2,064 s on 32 vCPUs (AMD EPYC).", "a crystal's single points in VASP, in r²SCAN+rVV10, r²SCAN, PBEsol and the LDA, with Bader's charges by critic2, 2 runs (12 atoms): 157 to 238 s each on 8 vCPUs (Intel Xeon).", "a crystal's one-shot HSE06 single point in VASP, after one in r²SCAN+rVV10, 3 runs (12 atoms): 108 to 197 s each on 8 vCPUs (AMD EPYC, Intel Xeon).", "a crystal's HSE06 single point in VASP, after one in r²SCAN+rVV10, 2 runs (12 atoms): 619 to 645 s each on 16 vCPUs (Intel Xeon).", "a crystal's single points in VASP, in r²SCAN+rVV10, r²SCAN, PBEsol and the LDA, with Bader's charges by critic2 (12 atoms): 179 s on 16 vCPUs (AMD EPYC).", "a crystal's HSE06 single point in VASP, after one in r²SCAN+rVV10 (12 atoms): 1,148 s on 32 vCPUs (AMD EPYC).", "a crystal's r²SCAN+rVV10 relaxation in VASP, with steps from PET-MAD, 2 runs (12 atoms): 330 to 446 s each on 8 vCPUs (Intel Xeon)."]}